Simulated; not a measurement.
{"material": "amorphous Sn₆₂Zn₂₄Hf₁₄ oxide", "family": "amorphous oxide semiconductors", "design": {"base": "Sn", "second": "Zn", "second_percent": 24, "third": "Hf", "third_percent": 14, "fourth": null, "fourth_percent": 0}, "nominal_atomic_percent": {"Hf": 5.07, "O": 63.77, "Sn": 22.46, "Zn": 8.7}, "method": "One cell of this glass, which learned potentials quenched from the melt and DFT then relaxed. One cell's values scatter about the glass's. Springs kept the hot anions from pairing. So fast a quench leaves more disorder than a real glass has, and the composition may really crystallise or unmix. VASP then calculated the cells in r²SCAN+rVV10 at one k-point, without spin. A cell counts as relaxed if no force is over 0.15 eV/Å. A learned potential proposes how the ions follow a strain or a field, and directions in which it slides are pinned. That can leave one cell's modulus a fifth too high. The moduli are Voigt's averages, an upper bound. Neighbours are counted within 1.32 times the cation's usual distance to its three nearest anions, and their means are over the cations. The mean bond length averages each kind of bond's median. The formation energy is from the elements' crystals and molecules, whose runs had their own cutoff and k-meshes, with no correction. The electrons' responses are plain r²SCAN's. ε∞ is from our DFT code, by perturbation theory on a 3×3×3 mesh, with the cells as VASP had relaxed them. The ions' part of κ is VASP's, with Born charges from a finite field at one k-point. The spectrum is VASP's, of independent electrons on a 3×3×3 mesh, with the empty bands raised by HSE06's shift. Tauc's line is fitted where α is 30,000 to 200,000 per cm, and no gap is given where it ends well below the cells' lowest transitions. The index is at 633 nm, from our DFT code's ε∞, with that spectrum's dispersion.", "check_against_measurements": {"summary": "Against measurements on dense films and bulk glasses of oxides and oxynitrides, this method's mean error, and its root-mean-square error in a change, were: density 1% low and 5% (45 cases); Young's modulus 18% low and 21% (29 cases); index 1% high and 3% (34 cases); dielectric constant κ 3% low and 37% (76 cases); Tauc gap 13% low and 23% (31 cases, and 1 with no value). Over amorphous materials of all sorts, they were 1% high and 2% for 50 bond lengths, and 1% high and 13% for 53 coordination numbers. No formation energy or thermal conductivity was compared. Those cases had ε∞ from VASP's finite field at one k-point, so the index and κ with our DFT code's ε∞ haven't been compared with measurements.", "properties": {"density": {"bar": "met", "least_change_taken_as_resolved": "12%"}, "Young's modulus": {"bar": "missed, with an error in a change of 21% (23% among films), against a bar of 11% and 64% for predicting no change", "least_change_taken_as_resolved": "26%"}, "refractive index": {"bar": "missed, with an error in a change of 4.1% among films, against a bar of 3.5% and 19% for predicting no change", "least_change_taken_as_resolved": "7%"}, "dielectric constant κ": {"bar": "missed, with an error in a change of 37% (45% among films), against a bar of 15% and 90% for predicting no change", "least_change_taken_as_resolved": "57%"}, "mean bond length": {"bar": "missed, with an error in a change of 2.7% among films, against a bar of 2% and 22% for predicting no change", "least_change_taken_as_resolved": "4%"}, "mean coordination number": {"bar": "missed, with an error in a change of 13% (15% among films), against a bar of 10% and 69% for predicting no change", "least_change_taken_as_resolved": "17%"}}}, "atoms_in_the_cell": {"Hf": 5, "O": 62, "Sn": 22, "Zn": 8}, "density_g_per_cm3": 6.848, "youngs_modulus_gpa": 100.89, "mean_coordination": 5.571, "mean_bond_length_angstrom": 2.06, "formation_energy_ev_per_atom": -2.0, "static_dielectric_constant": 17.617, "refractive_index": 2.112, "bulk_modulus_gpa": 98.221, "shear_modulus_gpa": 37.963, "electronic_dielectric_constant": 4.27, "hse06_gap_between_levels_at_gamma_ev": 2.567, "failures": [], "structure_from_the_learned_potential": {"cubic_cell_side_angstrom": 10.682, "positions_angstrom": {"Hf": [[4.436, 1.338, 3.391], [9.749, 3.76, 1.86], [9.07, 0.666, 9.275], [2.857, 4.204, 3.028], [5.41, 9.942, 8.848]], "O": [[6.497, 8.65, 9.962], [6.466, 5.587, 2.094], [8.02, 3.563, 3.135], [2.224, 2.594, 10.5], [2.25, 2.161, 3.246], [10.543, 3.949, 10.524], [10.559, 8.421, 3.498], [7.534, 7.646, 7.543], [8.925, 9.536, 0.264], [4.45, 2.631, 8.487], [7.982, 4.522, 8.289], [5.328, 5.428, 7.407], [3.23, 0.829, 5.181], [1.719, 1.888, 7.358], [0.12, 6.048, 5.023], [7.093, 0.471, 8.302], [4.473, 8.397, 7.914], [4.372, 7.344, 2.011], [6.219, 1.448, 2.199], [0.705, 8.778, 9.24], [5.041, 0.004, 6.873], [2.614, 5.973, 3.932], [9.869, 6.71, 9.013], [8.366, 10.369, 2.904], [1.202, 10.208, 1.355], [10.533, 8.156, 6.468], [5.545, 3.381, 10.658], [3.518, 1.03, 1.416], [8.151, 5.108, 5.663], [7.711, 7.4, 4.511], [0.45, 0.896, 9.866], [3.161, 4.826, 1.243], [2.716, 3.629, 5.291], [9.406, 5.814, 2.482], [2.245, 9.333, 6.596], [10.678, 3.311, 5.503], [5.59, 0.317, 10.568], [8.219, 1.381, 0.175], [7.526, 9.93, 5.586], [2.375, 6.479, 6.84], [7.881, 6.608, 10.603], [6.757, 2.969, 6.906], [3.456, 0.248, 9.155], [6.682, 8.773, 1.908], [2.265, 6.394, 9.355], [0.571, 4.583, 7.852], [9.629, 2.302, 8.196], [2.671, 8.919, 4.012], [5.244, 7.915, 5.244], [5.678, 1.861, 4.896], [9.128, 9.617, 8.297], [10.328, 1.872, 2.247], [8.14, 4.002, 0.625], [3.235, 8.751, 0.197], [0.837, 4.421, 2.624], [1.381, 7.314, 1.565], [8.542, 1.745, 5.564], [5.125, 10.127, 3.862], [5.805, 5.419, 4.665], [0.304, 0.349, 4.771], [4.742, 3.372, 2.969], [4.77, 6.362, 10.16]], "Sn": [[1.906, 9.997, 10.02], [7.801, 5.551, 3.667], [1.475, 1.523, 1.458], [0.867, 7.283, 8.027], [6.81, 1.004, 6.341], [8.434, 8.154, 9.437], [8.843, 3.446, 6.647], [7.199, 10.671, 1.13], [0.842, 2.841, 8.946], [6.893, 9.138, 3.887], [1.491, 1.891, 5.31], [1.343, 4.891, 5.987], [3.962, 6.565, 8.269], [3.959, 9.494, 5.585], [6.615, 6.525, 6.241], [6.452, 3.475, 1.723], [0.561, 6.466, 3.159], [0.933, 9.136, 5.082], [6.081, 7.158, 0.802], [8.994, 5.061, 9.831], [4.232, 1.896, 10.356], [2.985, 6.645, 0.558]], "Zn": [[8.761, 8.831, 6.546], [2.776, 8.959, 2.116], [4.398, 6.734, 3.866], [9.287, 1.064, 3.944], [10.04, 9.413, 1.888], [6.063, 3.766, 8.6], [3.59, 1.387, 7.32], [5.672, 3.673, 5.374]]}}, "structure_relaxed_by_dft": {"cubic_cell_side_angstrom": 10.677, "positions_angstrom": {"Hf": [[4.437, 1.344, 3.415], [9.749, 3.738, 1.848], [9.045, 0.675, 9.269], [2.85, 4.2, 3.006], [5.399, 9.933, 8.849]], "O": [[6.486, 8.638, 9.948], [6.459, 5.586, 2.101], [8.038, 3.546, 3.127], [2.2, 2.585, 10.51], [2.246, 2.155, 3.266], [10.526, 3.959, 10.518], [10.56, 8.423, 3.488], [7.528, 7.654, 7.534], [8.913, 9.563, 0.24], [4.391, 2.675, 8.486], [7.957, 4.56, 8.282], [5.316, 5.392, 7.37], [3.234, 0.832, 5.195], [1.712, 1.902, 7.363], [0.129, 6.05, 5.005], [7.092, 0.463, 8.303], [4.482, 8.378, 7.895], [4.373, 7.343, 1.998], [6.226, 1.443, 2.23], [0.722, 8.69, 9.244], [5.049, 10.672, 6.873], [2.621, 5.957, 3.929], [9.837, 6.687, 8.997], [8.376, 10.358, 2.903], [1.197, 10.202, 1.332], [10.539, 8.13, 6.474], [5.551, 3.364, 10.654], [3.524, 1.038, 1.435], [8.17, 5.122, 5.661], [7.714, 7.396, 4.493], [0.439, 0.876, 9.799], [3.157, 4.816, 1.213], [2.763, 3.625, 5.294], [9.399, 5.801, 2.471], [2.249, 9.337, 6.601], [0.01, 3.317, 5.505], [5.589, 0.329, 10.562], [8.23, 1.404, 0.198], [7.531, 9.934, 5.575], [2.399, 6.48, 6.811], [7.894, 6.631, 10.631], [6.743, 2.962, 6.939], [3.453, 0.248, 9.14], [6.673, 8.779, 1.902], [2.28, 6.341, 9.345], [0.628, 4.627, 7.842], [9.61, 2.349, 8.208], [2.673, 8.927, 4.001], [5.247, 7.91, 5.235], [5.642, 1.917, 4.926], [9.154, 9.619, 8.289], [10.331, 1.855, 2.254], [8.12, 4.0, 0.626], [3.236, 8.748, 0.163], [0.831, 4.403, 2.621], [1.391, 7.308, 1.553], [8.545, 1.746, 5.574], [5.142, 10.14, 3.888], [5.804, 5.402, 4.668], [0.305, 0.337, 4.79], [4.731, 3.365, 2.95], [4.793, 6.344, 10.136]], "Sn": [[1.879, 9.983, 9.976], [7.797, 5.53, 3.668], [1.487, 1.511, 1.478], [0.854, 7.188, 8.026], [6.798, 1.014, 6.329], [8.43, 8.16, 9.422], [8.811, 3.458, 6.646], [7.196, 0.008, 1.138], [0.832, 2.856, 8.94], [6.899, 9.132, 3.879], [1.488, 1.887, 5.319], [1.373, 4.895, 5.95], [3.967, 6.542, 8.251], [3.961, 9.479, 5.589], [6.621, 6.523, 6.232], [6.447, 3.469, 1.735], [0.551, 6.467, 3.137], [0.939, 9.115, 5.089], [6.085, 7.159, 0.799], [8.957, 5.069, 9.841], [4.213, 1.898, 10.349], [2.996, 6.643, 0.542]], "Zn": [[8.773, 8.844, 6.534], [2.774, 8.956, 2.097], [4.411, 6.72, 3.857], [9.286, 1.06, 3.951], [10.032, 9.43, 1.883], [6.063, 3.748, 8.642], [3.595, 1.393, 7.3], [5.505, 3.712, 5.52]]}}, "run_times": ["r²SCAN response to a field in our DFT code, 4 runs (97 to 102 atoms): 30 to 35 s each on one H100."]}